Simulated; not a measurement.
{"formula": "SrEuAuSb", "space_group": "F-43m", "property": "band gap", "method": {"name": "HSE06, without phonons or spin–orbit coupling", "program": "our DFT code", "known_error": "In our tests on three rock-salt chalcogenides of divalent europium, HSE06's gap was 1 to 1.5 eV narrower than the measured one, and we have no test on its other compounds."}, "notes": ["The least direct gap is taken within one spin.", "With divalent europium this gap depends on the code: VASP's is usually about 0.3 eV narrower than our DFT code's.", "HSE06's band edges were sought on its k-mesh, at points where the ground state's bands lie at or near their edges, and where its own levels pointed to a narrower gap. So a place that symmetry doesn't fix is usually taken from those bands, and is only rough.", "HSE06 with spin–orbit coupling isn't set up here for magnets.", "Spin–orbit coupling, which is left out, may change this gap.", "Coordinates of k are in the reciprocal axes of the conventional cell.", "The remaining notes are on the crystal's structure and ground state.", "r²SCAN can make the volume of a compound of divalent Eu 5% too small.", "r²SCAN puts europium's filled 4f states too high, so the real gap may be much wider than r²SCAN's.", "The ground state's two gaps alone don't show whether spin–orbit coupling has inverted the bands.", "r²SCAN+rVV10 can choose the wrong magnetic order, or give one to a crystal that really has none."], "structure": {"cell": {"a": 7.739}, "sites": [["Sr", "4a", 0, 0, 0], ["Eu", "4b", 0.5, 0.5, 0.5], ["Au", "4c", 0.25, 0.25, 0.25], ["Sb", "4d", 0.75, 0.75, 0.75]], "relaxed_in": "r²SCAN+rVV10", "starting_structure": "a calculated one from the Alexandria database"}, "values": {"band_gap_eV": 0.52, "gap_type": "indirect", "valence_top_at": "near k = (0.4, 0.4, 0.4)", "conduction_bottom_at": "near k = (0.38, 0.01, 0)", "least_direct_gap_eV": 0.83, "least_direct_gap_at": "L", "band_gap_with_spin_orbit_eV": null}, "ground_state": {"method": "r²SCAN+rVV10", "program": "our DFT code", "energy_above_hull_meV_per_atom": 41, "band_gap_eV": 0.13, "band_gap_with_spin_orbit_eV": 0.09, "magnetic_order": "ferromagnetic"}, "notes_on_the_results": {"notes": ["Both edges belong to the majority spin."]}, "run_times": {"this_property": ["Our DFT code, HSE06 single point with band energies, 6 runs (4 atoms, 4×4×4 k-mesh, spin-polarised): from 23 s (bands at 3 k-points) to 35 s (bands at 4 k-points) on 16 vCPUs (Intel Xeon), summing to 2.6 min.", "Our DFT code, PBEsol+U single point (4 atoms, 3×3×3 k-mesh, spin-polarised): 6 s on 4 vCPUs (Intel Xeon).", "Our DFT code, HSE06 single point (4 atoms, 4×4×4 k-mesh, spin-polarised): 21 s on 16 vCPUs (Intel Xeon).", "Together these used 48 vCPU-minutes."]}}